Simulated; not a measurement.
{"formula": "Ag2Cu2F7", "space_group": "C2/m", "property": "relaxed structure and formation energy", "method": {"name": "r²SCAN+U (U = 3 eV on Cu)", "program": "dft", "known_error": "On oxides, oxysalts and halides of mono- and divalent Cu in our tests, each left out of the fit of its elements' energies, it missed measured formation enthalpies by 0.02 eV per atom on average. Its competing phases and elements may have used any of our builds. Put on one zero, their energies agreed within 0.13 meV per atom in nine of ten, but about one magnetic run in fifty ended in another state."}, "notes": ["A learned potential took the relaxation's first steps, and DFT finished it. No distortion of lower symmetry was looked for, except any that an order of spins or orbitals brings, so the crystal may be unstable against one.", "The hull is built from a list of measured and predicted phases of these elements, in the same method. Most of those were relaxed by a learned potential and then loosely by DFT, which in a few left the potential's cell as it was.", "The energies of the metals with a U, and of O₂, F₂ and Cl₂, each have a shift that is fitted to measured formation enthalpies.", "A label such as Ag1 counts that element's sites, in the structure's order.", "The formation energy is relative to fcc Ag, Cu's fitted energy and F₂'s fitted energy.", "r²SCAN+U can choose the wrong magnetic order, or give one to a crystal that really has none.", "With a U, an order of the d orbitals can distort a crystal far more than it really does."], "caution": "Some of these results are doubtful; see the notes after them.", "values": {"formation_energy_eV_per_atom": -1.605, "energy_above_hull_meV_per_atom": 4, "band_gap_eV": 0.0, "states_at_fermi_level_per_eV_per_atom": 0.19, "unenhanced_sommerfeld_coefficient_mJ_per_K2_per_mol_of_atoms": 0.44, "density_g_per_cm3": 5.6, "volume_Å3_per_atom": 12.84, "magnetic_order": "ferrimagnetic", "kind_of_order_is_decided_in_this_method": false, "net_moment_μB_per_formula_unit": 2.0, "dimensions_of_bonding": 3, "is_polar": false, "nearest_neighbours_Å": {"Cu–F": 1.88, "Ag–F": 2.13}, "neighbours": {"Ag1": "8 F (2 at 2.13, 2 at 2.20 and 4 at 2.79 Å)", "Ag2": "8 F (2 at 2.27, 2 at 2.46 and 4 at 2.74 Å) [distorted AgF₈ cube]", "Ag3": "8 F at 2.22 to 2.71 Å", "Cu1 and Cu2": "6 F at 1.88 to 2.07 Å [CuF₆ octahedron, uneven bonds, angles 84 to 96°]", "Cu3": "6 F (2 at 1.91, 2 at 1.92 and 2 at 2.32 Å) [CuF₆ octahedron, uneven bonds, angles 80 to 100°]", "F1": "2 Ag at 2.13 and 2.27 Å and 2 Cu at 2.32 Å", "F2": "4 Ag (1 at 2.20, 2 at 2.22 and 1 at 2.46 Å)", "F3 and F4": "2 Cu at 1.88 to 2.07 Å (134 to 136° apart) and 2 Ag at 2.48 to 2.74 Å", "F5": "2 Cu at 1.92 and 2.06 Å (136° apart) and 2 Ag at 2.45 and 2.79 Å"}, "shortest_distances_of_other_pairs_Å": {"Ag–Ag": 3.5, "Ag–Cu": 3.5, "Cu–Cu": 3.5}, "lowest_mixture_of_other_formulas": [{"formula": "CuF2", "space_group": "P2_1/c", "share_of_atoms": 0.409, "formation_energy_eV_per_atom": -1.878, "structure_is_from": "the Materials Project"}, {"formula": "Ag2CuF4", "space_group": "P2_1/c", "share_of_atoms": 0.318, "formation_energy_eV_per_atom": -1.491, "structure_is_from": "our own calculations"}, {"formula": "AgF2", "space_group": "Pbca", "share_of_atoms": 0.273, "formation_energy_eV_per_atom": -1.342, "structure_is_from": "the Materials Project"}], "energy_above_that_mixture_meV_per_atom": 4}, "structure": {"cell": {"a": 12.48, "b": 7.793, "c": 7.007, "beta": 124.03}, "sites": [["Ag", "2a", 0, 0, 0], ["Ag", "2c", 0, 0, 0.5], ["Ag", "4e", 0.25, 0.25, 0], ["Cu", "2b", 0, 0.5, 0], ["Cu", "2d", 0, 0.5, 0.5], ["Cu", "4f", 0.25, 0.25, 0.5], ["F", "4i", 0.1289, 0, 0.3658], ["F", "4i", 0.1481, 0, 0.9218], ["F", "4i", 0.4324, 0, 0.183], ["F", "8j", 0.1302, 0.3023, 0.5803], ["F", "8j", 0.1333, 0.3082, 0.1816]], "relaxed_in": "r²SCAN+U (U = 3 eV on Cu)", "before_relaxation": {"source": "a calculated one from the Alexandria database", "space_group": "Fd-3m", "origin_choice": 2, "cell": {"a": 10.521}, "sites": [["Ag", "16c", 0, 0, 0], ["Cu", "16d", 0.5, 0.5, 0.5], ["F", "8a", 0.125, 0.125, 0.125], ["F", "48f", 0.429, 0.125, 0.125]]}}, "notes_on_the_results": {"notes": ["The states at the Fermi level are averaged over about 0.1 eV. Its bands overlap so little that this average may be what gives it most of them, so they and the Sommerfeld coefficient are only rough.", "The crystal's relaxation moved far from the starting structure.", "The crystal's relaxation began in space group Fd-3m with 22 atoms in the primitive cell, and didn't keep that symmetry.", "Through its 8 F, each Ag shares edges with 6 Ag and 6 Cu. Through its 6 F, each Cu shares edges with 6 Ag, and corners with 6 Cu (Cu–F–Cu 114 to 136°).", "No other structure of this formula was found to lie lower.", "The magnetic order is undecided, since the lowest states are too close to rank with confidence.", "Occupations of the d shells' natural orbitals, out of 1 for each spin, with U = 3 eV on Cu: Cu3, majority 1.00 × 2, 0.99 × 3 and minority 1.00 × 2, 0.99, 0.98, 0.22; Cu1, majority 1.00, 0.99 × 4 and minority 1.00 × 2, 0.99, 0.98, 0.19; Cu2, majority 1.00, 0.99 × 4 and minority 1.00 × 4, 0.19.", "The electrons with a U may settle in several states, and this is the lowest that a search found in this cell. The orbitals with a U have less symmetry than the starting structure, and the atoms were free to follow.", "It has no gap, as the valence and conduction bands overlap, by at least 0.04 eV.", "The crystal comes out as a metal with its U, which suits insulators: a U favours moments, and an order of charges or orbitals that would open a gap can be missed."]}, "run_times": {"relaxation_and_ground_state": ["The learned potential PET-MAD, first guess at the structure, which DFT may not use (22 atoms): 12 s on 4 vCPUs (AMD EPYC).", "r²SCAN+U single point (22 atoms, 4×4×4 k-mesh, spin-polarised): 31 s on 4 vCPUs (AMD EPYC).", "r²SCAN+U single point, 12 runs (spin-polarised, light settings): from 35 s (22 atoms, 4×4×4 k-mesh) to 1.7 min (44 atoms, 36 k-points) on 16 vCPUs (AMD EPYC), summing to 11 min.", "r²SCAN+U search for the lowest filling of the orbitals, 3 runs (22 atoms, spin-polarised, light settings): from 31 s to 15 min (both of those: 2×2×2 k-mesh) on 4 vCPUs (AMD EPYC), summing to 22 min.", "r²SCAN+U single point, 10 runs (22 atoms): from 20 s (4×4×4 k-mesh, light settings) to 56 s (4×4×4 k-mesh, spin-polarised) on 4 vCPUs (AMD EPYC), summing to 5.5 min.", "r²SCAN+U single point, 48 runs (spin-polarised): from 10 s (22 atoms, 4×4×4 k-mesh, light settings) to 3.7 min (44 atoms, 168 k-points) on 16 vCPUs (AMD EPYC), summing to 28 min.", "r²SCAN+U relaxation, 4 runs (22 atoms, spin-polarised): from 41 s (144 k-points, 2 steps) to 1.9 min (144 k-points, 13 steps) on 16 vCPUs (AMD EPYC), summing to 5.2 min.", "r²SCAN+U single point with band energies, 4 runs (22 atoms, 336 k-points, spin-polarised): from 46 s (bands at 29 k-points) to 93 s (bands at 258 k-points) on 16 vCPUs (AMD EPYC), summing to 4.1 min.", "Together these used 15 vCPU-hours."]}}